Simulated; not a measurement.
{"formula": "Ba6As2O", "space_group": "P2_1/c", "property": "Bader charges", "method": {"name": "r²SCAN+rVV10, with Bader's analysis of the density", "program": "our DFT code", "known_error": "In our tests on over 100 crystals, our DFT code's and VASP's mean charges of an element differed by 0.01 e in the median, and by about 0.3 e at most, in perchlorates, where our DFT code's match a calculation with all the electrons."}, "notes": ["Sites are numbered by element in the order of the structure's list, and are given only where an element's atoms differ by 0.05 e or more.", "A Bader charge is not an oxidation state: in a salt it's usually smaller, and in an alloy it also counts how the atoms share the space.", "Our own script averages the atoms' charges, and gives any maximum of the density on a bond between two like atoms of a non-metal or metalloid to those atoms.", "The remaining notes are on the crystal's structure and ground state.", "r²SCAN+rVV10 can give a metal moments that are too large, or that the real one lacks, and can choose the wrong order."], "caution": "Some of these results are doubtful; see the notes after them.", "structure": {"cell": {"a": 7.286, "b": 8.65, "c": 12.636, "beta": 124.11}, "sites": [["Ba", "4e", 0.1205, 0.0257, 0.2438], ["Ba", "4e", 0.1991, 0.697, 0.0567], ["Ba", "4e", 0.3729, 0.1524, 0.0556], ["As", "4e", 0.3126, 0.1219, 0.7453], ["O", "2a", 0, 0, 0]], "relaxed_in": "r²SCAN+rVV10", "starting_structure": "a calculated one from the Alexandria database"}, "values": {"mean_charges_e": null}, "ground_state": {"method": "r²SCAN+rVV10", "program": "our DFT code", "energy_above_hull_meV_per_atom": 70, "magnetic_order": "ferromagnetic", "kind_of_order_is_decided_in_this_method": false}, "notes_on_the_results": {"notes": ["A run for this analysis departs from the ground state's: a moment differs by 0.27 μB. So one of the two isn't converged, or they are in different states. For that reason its figures, which follow, don't count as the crystal's values.", "Bader charges, in e, as each element's mean: Ba +0.93, As −1.93 and O −1.48.", "The density has maxima away from the nuclei, whose 0.23 electrons per formula unit belong to no atom.", "Where an element's atoms differ, their charges by site are: Ba1 +0.87, Ba2 +0.85 and Ba3 +1.07.", "The atoms' regions have mean volumes, in Å³, of: Ba 36.4, As 44.5 and O 17.0.", "The remaining notes are on the crystal's structure and ground state.", "The magnetic order is undecided, since the runs disagree on how the lowest states rank."]}, "run_times": {"this_property": ["Our DFT code, r²SCAN+rVV10 single point with Bader charges (18 atoms, 144 k-points, spin-polarised): 3.8 min on 16 vCPUs (AMD EPYC)."]}}